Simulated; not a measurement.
{"formula": "LiSn2As2", "space_group": "R-3m", "property": "relaxed structure and ground state", "method": {"name": "MS2", "program": "VASP 6.6.1", "in_general": "The crystal is relaxed with density functional theory in VASP, a plane-wave PAW code, using MS2, a meta-GGA functional, with spin. DFT starts from a learned potential's guess (PET-MAD or PET-OMat) where that lies near the starting structure, and from the starting structure too where the guess goes far. A few collinear magnetic orders are tried wherever a moment survives, and the relaxation keeps the starting symmetry unless such an order lowers it. All this is at 0 K, for perfectly ordered crystals, without zero-point energy, spin–orbit coupling, a Hubbard U or long-range dispersion forces. VASP gives the energies, forces and stresses, and our own optimiser moves the atoms and the cell, with the stress corrected for the finite cutoff. In our tests, runs on one structure settled in states up to 0.17 eV per atom apart, and volumes were up to 8% too small.", "caveats": ["The real crystal has Sn in place of some of this Li. This is the ideal LiSn₂As₂."]}, "values": {"volume_Å3_per_atom": 22.97, "density_g_per_cm3": 5.7, "formation_energy_eV_per_atom": -0.263, "band_gap_eV": 0.0, "magnetic_order": "none"}, "structure": {"cell": {"a": 3.966, "c": 25.3}, "sites": [["Li", "3a", 0, 0, 0], ["Sn", "6c", 0, 0, 0.2132], ["As", "6c", 0, 0, 0.3984]], "relaxed_in": "MS2", "starting_structure": "a calculated one, made by putting other elements into a structure from the Materials Project or the Crystallography Open Database and relaxing it with the learned potential PET-OMat", "before_relaxation": {"space_group": "R-3m", "cell": {"a": 4.015, "c": 26.041}, "sites": [["Li", "3a", 0, 0, 0], ["Sn", "6c", 0, 0, 0.2144], ["As", "6c", 0, 0, 0.3977]]}}, "notes_on_the_results": {"notes": ["Relaxed LiSn₂As₂: space group R-3m, 5 atoms in the primitive cell, 22.97 Å³ per atom, 5.70 g/cm³", "Neighbours: Li has 6 As at 2.82 Å [LiAs₆ octahedron]. Sn has 3 As at 2.68 Å and 3 Sn at 3.29 Å. As has 3 Sn at 2.68 Å and 3 Li at 2.82 Å. The shortest Li–Sn distance is 3.80 Å and Li–Li 3.97 Å.", "Formation energy: −0.263 eV per atom, from bcc Li (space group Im-3m), white Sn (space group I4_1/amd; MS2 puts this form 43 meV per atom lower than grey Sn) and grey As (space group R-3m).", "Magnetism: no moments survive from a start with parallel spins.", "Band gap (MS2): none, so it is a metal. The density of states at the Fermi level, averaged over about 0.1 eV, is 0.32 per eV per atom."]}, "run_times": {"this_calculation": ["The learned potential PET-MAD, first guess at the structure, which DFT may not use (5 atoms): 10 s on 4 vCPUs (Intel Xeon).", "VASP, MS2 single point (5 atoms, 49 k-points, spin-polarised, light settings): 2.3 min on 4 vCPUs (AMD EPYC).", "The learned potential PET-OMat, finite-difference Hessian to precondition DFT's relaxation, 2 runs (5 atoms): 9 to 15 s each on 4 vCPUs.", "VASP, MS2 relaxation, 2 runs (5 atoms): 5.0 min (400 k-points, 4 steps) and 5.2 min (242 k-points, 5 steps) on 16 vCPUs.", "VASP, MS2 single point with band energies (5 atoms, 400 k-points, bands at 150 k-points): 3.7 min on 16 vCPUs (AMD EPYC).", "Together these used 3.9 vCPU-hours."]}}